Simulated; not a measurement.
{"title": "On LaCl₃(10-10), Sn(acac)₂ hands one acac to one La atom, and leaves with one of the surface's halogen atoms", "sort": "barrier of a ligand exchange", "process": "A model of a step in thermal atomic layer etching. Materials and reagents are varied systematically, so this pair needn't be a known or workable etch.", "equation": "Cl* + Sn(acac)₂ → acac* + SnCl(acac)", "notation": "A star marks what is bound to the surface. Each gas is the one written molecule, though some would condense or form dimers, as those of Al and Ga do strongly. acac is acetylacetonate.", "surface": "LaCl₃(10-10). The reacting atom is one of the top La atoms, chosen for its low coordination. It starts with 8 Cl as neighbours, of which no Cl is terminal. Only paths that hand the ligand to that atom were searched.", "series": [{"series": "On chlorides, heavier halides and chlorinated surfaces, Sn(acac)₂ hands one acac to a metal atom, and leaves with one of the surface's halogen atoms", "what_changes": "the surface", "here": "LaCl₃(10-10)"}], "method": {"slab": "The slab was cut from the crystal, at r²SCAN+rVV10's lattice, as a stoichiometric and nonpolar one whose ending the learned potential PET-MAD chose. Both its sides were relaxed in r²SCAN+rVV10 before its lowest atoms were held. For this record DFT relaxed all but the 24 held atoms of the slab's 96 (La₂₄Cl₇₂), in a periodic cell of 14.92 by 15.09 Å at 60° (1.96 nm²) that is 30 Å high.", "dft": "Plane-wave PAW DFT, with a cutoff of 540 eV (around which the plane waves fade out), the Γ point alone, Gaussian smearing of 0.02 eV and a dipole correction. Each gas is one molecule in a box, at the same cutoff. Structures were converged on r²SCAN+rVV10's own forces, to 0.03 eV/Å unless a doubt says otherwise, by our optimiser, in which a learned potential only chooses the next point. Each energy is then a single point with a search for lower electronic states, magnetic ones included. The values in HSE06-D3(BJ), rev-vdW-DF2, RPBE and ωB97M-V are such single points on r²SCAN+rVV10's structures, and not those methods' own minima or saddles. RPBE has no dispersion term, so can put a state that dispersion binds, as it does a large adsorbed molecule, far too high.", "search": "Paths were searched with the potential PET-MAD (PET-MAD-S 1.6, learned from r²SCAN without spin), with D3(BJ) added. From 64 choices of reacting atoms it relaxed 224 poses with the bonds half made, tried to climb from 42 of them to saddles, and drove the bonds from 20 other starts, and found 21 paths, repeats included. 5 of the lowest paths were then tried in DFT. The record gives one that runs downhill from the gas if there is one, and otherwise the lowest, preferring those without side reactions. Each saddle has a negative curvature in DFT, and was followed down on both sides. A lower path, or another reaction altogether, may exist. Any barrier between the gas and the path's start wasn't searched for in DFT. Where a path's products lie above its saddle, it was ranked mostly by their energy in the potential. The potential also searched for deeper bound states, from about 30 starts in which the ligand had already passed.", "zero_point_terms": "They are harmonic, from the vibrations of 10 atoms at and around the reacting bonds, with all the others held. None is given for a value whose free molecule isn't wholly among those atoms.", "warnings": "The optimiser's points go through the program's interface for dynamics, which can warn of a trajectory's energy whenever the search jumps to an unrelated structure. A real change of electronic state at a given structure shows against its single point, and is then listed as a doubt."}, "known_errors": ["This sort missed our check against the temperatures at which chlorosilanes begin to exchange Cl for F on fluoride powders, which tests only an order. Over 14 cases, the path's highest point over the free reagent in r²SCAN+rVV10 put 16 of 22 like pairs (73%) in the measured order, where the mark was 75% and chance gives 50%. No other reagent or sort of surface was tested. Si(CH₃)₄, which doesn't react, lay above SiCl₄ on 5 of the 5 fluorides that have both values, where the mark was 5 of 6. No single step's measured barrier was found.", "A search with twice the effort and another seed led DFT to a highest saddle or a product over 0.1 eV lower in 8 of 28 repeated cases (by up to 1.19 eV), and to another sort of outcome in 3. On bare oxides alone, it found a lower one in 4 of 7. A finer k-mesh changed 14 cases' energies by 0.003 eV on average (0.4% of their mean size), and by at most 0.01.", "Molecules and crystals passed our check of the changes between like cases, against measured or tabulated enthalpies, which include the vibrations that these energies lack. r²SCAN+rVV10's mean errors, with their shares of the enthalpies' mean size, were 0.17 eV (5%) for 19 sublimations of halides, 0.10 eV (9%) for 13 gaseous dimers and adducts, 0.31 eV (33%) for 9 gas reactions that each exchange two to four F for Cl (half of it from InF₃ alone) and 0.33 eV (35%) for 4 reactions that form gaseous acetylacetonates. In the first two groups its values mostly lie above the enthalpies. On r²SCAN+rVV10's structures the four shares were 4, 8, 50 and 52% in HSE06-D3(BJ); 11, 10, 39 and 46% in rev-vdW-DF2; 43, 42, 41 and 53% in RPBE; 4, 5, 35 and 24% in ωB97M-V.", "Energies are electronic ones, extrapolated to no smearing, with no zero-point, thermal or entropy terms and no spin–orbit coupling. They hold for this slab and coverage, and the slab's size wasn't varied for this case."], "reacting_bonds": {"site_and_mechanism": "Sn goes to a bridging Cl of the same La atom", "bonds_to_form": ["O118–La22", "Sn97–Cl89"], "bonds_to_break": ["Sn97–O112", "Sn97–O118"], "bonds_free_to_break_or_stay": ["Cl89–La22"]}, "outcome": "Two saddles were found on the path. This path's largest rise is from the path's end to the products apart. Off this path, a larger rise is the leaving molecule's desorption (with any later settling of the surface), after the exchange, from the most strongly bound state that a separate search found.", "values": [{"quantity": "barrier", "definition": "The energy of saddle 2 less that of intermediate 1. It's the path's largest rise from a minimum to a later saddle.", "eV": {"r²SCAN+rVV10": 0.29, "HSE06-D3(BJ)": 0.28, "rev-vdW-DF2": 0.26, "RPBE": 0.5, "ωB97M-V": 0.29}, "agreement": "The slab's 4 methods with dispersion span 0.03 eV, or 10% of r²SCAN+rVV10's value.", "zero_point_term_to_add_eV": {"r²SCAN+rVV10": 0.0}}, {"quantity": "saddle's energy from the gas", "definition": "The energy of saddle 2 less that of the reactants apart. It's negative where the saddle lies below the gas's level.", "eV": {"r²SCAN+rVV10": -1.08, "HSE06-D3(BJ)": -1.27, "rev-vdW-DF2": -1.02, "RPBE": 0.61, "ωB97M-V": -1.24}, "agreement": "The slab's 4 methods with dispersion agree on the sign, and span 0.25 eV, or 23% of r²SCAN+rVV10's value. RPBE, without dispersion, has the opposite sign to r²SCAN+rVV10."}, {"quantity": "reverse barrier", "definition": "The energy of saddle 2 less that of the path's end. It's the largest such rise on the way back from the path's end.", "eV": {"r²SCAN+rVV10": 0.47, "HSE06-D3(BJ)": 0.53, "rev-vdW-DF2": 0.48, "RPBE": 1.0, "ωB97M-V": 0.4}, "agreement": "The slab's 4 methods with dispersion span 0.13 eV, or 28% of r²SCAN+rVV10's value.", "zero_point_term_to_add_eV": {"r²SCAN+rVV10": -0.01}}, {"quantity": "largest rise", "definition": "Each method's own largest rise from one state to a later one, between the reactants and the products, among the path's states that it calculated. In r²SCAN+rVV10 it's from the path's end to the products apart.", "eV": {"r²SCAN+rVV10": 0.84, "HSE06-D3(BJ)": 1.02, "rev-vdW-DF2": 0.8, "RPBE": 0.61, "ωB97M-V": 0.87}, "agreement": "The slab's 4 methods with dispersion span 0.22 eV, or 26% of r²SCAN+rVV10's value."}, {"quantity": "adsorption energy", "definition": "The energy of the path's start less that of the reactants apart. It's negative where the gas binds, before it reacts. Only places near the reacting sites were searched.", "eV": {"r²SCAN+rVV10": -1.18, "HSE06-D3(BJ)": -1.35, "rev-vdW-DF2": -1.12, "RPBE": 0.33, "ωB97M-V": -1.39}, "agreement": "The slab's 4 methods with dispersion agree on the sign, and span 0.27 eV, or 23% of r²SCAN+rVV10's value. RPBE, without dispersion, has the opposite sign to r²SCAN+rVV10."}, {"quantity": "reaction energy", "definition": "The energy of the products apart less that of the reactants apart. It's negative where the step releases energy. The surface after was relaxed from this path's end, and may not be in its lowest form.", "eV": {"r²SCAN+rVV10": -0.72, "HSE06-D3(BJ)": -0.78, "rev-vdW-DF2": -0.71, "RPBE": -0.41, "ωB97M-V": -0.77}, "agreement": "The slab's 4 methods with dispersion agree on the sign, and span 0.07 eV, or 10% of r²SCAN+rVV10's value. RPBE, without dispersion, has the same sign as r²SCAN+rVV10."}, {"quantity": "reaction energy before anything leaves", "definition": "The energy of the path's end less that of the reactants apart.", "eV": {"r²SCAN+rVV10": -1.55, "HSE06-D3(BJ)": -1.8, "rev-vdW-DF2": -1.5, "RPBE": -0.39, "ωB97M-V": -1.64}, "agreement": "The slab's 4 methods with dispersion agree on the sign, and span 0.30 eV, or 19% of r²SCAN+rVV10's value. RPBE, without dispersion, has the same sign as r²SCAN+rVV10."}, {"quantity": "desorption energy of what leaves", "definition": "The energy of the products apart less that of the path's end. It includes the surface's relaxation afterwards, and no barrier to it was searched for.", "eV": {"r²SCAN+rVV10": 0.84, "HSE06-D3(BJ)": 1.02, "rev-vdW-DF2": 0.8, "RPBE": -0.02, "ωB97M-V": 0.87}, "agreement": "The slab's 4 methods with dispersion agree on the sign, and span 0.22 eV, or 26% of r²SCAN+rVV10's value."}, {"quantity": "energy of the deepest bound state that a separate search found", "definition": "From the reactants apart. The potential proposed it, and DFT relaxed it. The way into it wasn't calculated. In it the exchange is done, and the molecule that is to leave is still adsorbed. It has the bonds La20–Cl89 2.89, La20–O112 2.60, La22–O112 2.59, La22–O118 2.31, Cl89–Sn97 2.55, Sn97–O98 2.11 and Sn97–O104 2.14 Å.", "eV": {"r²SCAN+rVV10": -2.06, "HSE06-D3(BJ)": -2.24, "rev-vdW-DF2": -1.95, "RPBE": -0.45, "ωB97M-V": -2.25}, "agreement": "The slab's 4 methods with dispersion agree on the sign, and span 0.30 eV, or 15% of r²SCAN+rVV10's value. RPBE, without dispersion, has the same sign as r²SCAN+rVV10."}, {"quantity": "rise from that state", "definition": "The energy of the leaving gas and the surface after the step, less that state's. It is the leaving molecule's desorption (with any later settling of the surface), after the exchange, from the most strongly bound state that a separate search found. It matters only if the molecule reaches that state. The other values count from the path's own states.", "eV": {"r²SCAN+rVV10": 1.35, "HSE06-D3(BJ)": 1.47, "rev-vdW-DF2": 1.24, "RPBE": 0.04, "ωB97M-V": 1.48}, "agreement": "The slab's 4 methods with dispersion span 0.24 eV, or 18% of r²SCAN+rVV10's value."}], "rate_constants": {"about": "log₁₀ of rates in s⁻¹ over one saddle at one site, by harmonic transition-state theory. Each takes its method's energies, and r²SCAN+rVV10's quantum vibrations of the atoms that the zero-point terms cover, with those under 50 cm⁻¹ raised to that. The spread is that of the methods with dispersion. It isn't the whole error, since tunnelling, other paths, anharmonic motion and the other atoms' entropy are left out. None is given where a barrier is too low for the theory, or from a molecule that the method binds by under 3kT. They haven't been checked against measurements, and aren't rates of growth or etching.", "tables": [{"of": "From intermediate 1 over saddle 2. The products lie above this saddle, so the whole step can be far slower.", "rates": [{"celsius": 150, "log10_per_second": {"r²SCAN+rVV10": 9.0, "HSE06-D3(BJ)": 9.1, "rev-vdW-DF2": 9.4, "RPBE": null, "ωB97M-V": 8.9}, "spread_in_decades": 0.5}, {"celsius": 250, "log10_per_second": {"r²SCAN+rVV10": 9.6, "HSE06-D3(BJ)": 9.7, "rev-vdW-DF2": 10.0, "RPBE": null, "ωB97M-V": 9.6}, "spread_in_decades": 0.4}, {"celsius": 350, "log10_per_second": {"r²SCAN+rVV10": 10.1, "HSE06-D3(BJ)": 10.2, "rev-vdW-DF2": 10.4, "RPBE": null, "ωB97M-V": 10.1}, "spread_in_decades": 0.3}]}, {"of": "Backwards from the path's end over saddle 2. The molecule can desorb instead, so this doesn't rank gases by how readily they react.", "rates": [{"celsius": 150, "log10_per_second": {"r²SCAN+rVV10": 6.7, "HSE06-D3(BJ)": 6.0, "rev-vdW-DF2": 6.6, "RPBE": null, "ωB97M-V": 7.6}, "spread_in_decades": 1.6}, {"celsius": 250, "log10_per_second": {"r²SCAN+rVV10": 7.8, "HSE06-D3(BJ)": 7.2, "rev-vdW-DF2": 7.7, "RPBE": null, "ωB97M-V": 8.5}, "spread_in_decades": 1.3}, {"celsius": 350, "log10_per_second": {"r²SCAN+rVV10": 8.5, "HSE06-D3(BJ)": 8.0, "rev-vdW-DF2": 8.4, "RPBE": null, "ωB97M-V": 9.1}, "spread_in_decades": 1.1}]}]}, "notes": ["Where two minima follow each other on the path, the saddle between them wasn't located. They can differ in conformation or in bonding."], "states": {"about": "All of these are r²SCAN+rVV10's, unless a key names another method. An atom's number is its place in the cell, and a bonded neighbour is any atom within about 1.3 times the sum of the covalent radii, which at a saddle can be a mere contact. Energies count from the surface before the step, with any arriving gas far away. An imaginary wavenumber is from DFT's curvature along a direction that the optimiser's model gave, so its size is a lower limit. Stiff vibrations are the harmonic ones above 1300 cm⁻¹, of the atoms around the reacting bonds alone. A slab's gap and edges are those of the whole thin slab at its k-points, surface states and underside included, so they aren't the material's own. Where a molecule has no bound empty level, its LUMO is a state of its box. The dipole is the whole cell's, and is positive where its positive end is on top.", "in_order": [{"state": "the surface before the step", "is": "a minimum", "lengths_Å": {"Cl89–La22": 2.87}, "bonded_neighbours_Å": {"La22": "8 Cl at 2.87 to 3.01", "Cl89": "La20 2.87, La22 2.87"}, "bader_charges_e": {"La22": 2.14, "Cl89": -0.71}, "gap_eV": {"r²SCAN+rVV10": 4.34, "HSE06-D3(BJ)": 5.71}, "band_edges_from_the_vacuum_eV": {"r²SCAN+rVV10": {"highest_filled": -8.01, "lowest_empty": -3.66}, "HSE06-D3(BJ)": {"highest_filled": -8.56, "lowest_empty": -2.85}}, "dipole_e_Å": 0.01}, {"state": "the arriving gas", "is": "a molecule of SnC₁₀H₁₄O₄", "lengths_Å": {"Sn97–O112": 2.26, "Sn97–O118": 2.15}, "stiff_vibrations_per_cm": [1402, 1562], "bonded_neighbours_Å": {"Sn97": "O104 2.15, O118 2.15, O98 2.26, O112 2.26", "O112": "C113 1.26, Sn97 2.26", "O118": "C116 1.28, Sn97 2.15"}, "bader_charges_e": {"Sn97": 1.45, "O112": -1.24, "O118": -1.25}, "homo_lumo_gap_eV": {"r²SCAN+rVV10": 3.74, "HSE06-D3(BJ)": 4.61}}, {"state": "the path's start", "is": "a minimum", "energy_eV": -1.18, "lengths_Å": {"O118–La22": 2.52, "Sn97–Cl89": 3.04, "Sn97–O112": 2.36, "Sn97–O118": 2.3, "Cl89–La22": 2.88}, "stiff_vibrations_per_cm": [1308, 1570], "bonded_neighbours_Å": {"La22": "O118 2.52, 8 Cl at 2.88 to 3.12", "Cl89": "La20 2.86, La22 2.88", "Sn97": "O104 2.15, O98 2.27, O118 2.30, O112 2.36", "O112": "C113 1.25, Sn97 2.36", "O118": "C116 1.33, Sn97 2.30, La22 2.52"}, "bader_charges_e": {"La22": 2.17, "Cl89": -0.71, "Sn97": 1.47, "O112": -1.23, "O118": -1.27, "sum over the atoms from the gas": 0.05}, "gap_eV": {"r²SCAN+rVV10": 2.85, "HSE06-D3(BJ)": 4.08}, "dipole_e_Å": 0.79}, {"state": "saddle 1", "is": "a saddle", "energy_eV": -1.12, "lengths_Å": {"O118–La22": 2.41, "Sn97–Cl89": 2.92, "Sn97–O112": 2.27, "Sn97–O118": 2.69, "Cl89–La22": 2.91}, "angles_deg": {"Sn97–O118–La22": 119, "Cl89–La22–O118": 71, "O112–Sn97–Cl89": 101, "O118–Sn97–Cl89": 68, "La22–Cl89–Sn97": 98}, "imaginary_wavenumber_per_cm": 47, "stiff_vibrations_per_cm": [1323, 1529], "bonded_neighbours_Å": {"La22": "O118 2.41, 8 Cl at 2.91 to 3.14", "Cl89": "La20 2.88, La22 2.91, Sn97 2.92", "Sn97": "O104 2.15, O98 2.24, O112 2.27, Cl89 2.92", "O112": "C113 1.26, Sn97 2.27", "O118": "C116 1.31, La22 2.41"}, "bader_charges_e": {"La22": 2.18, "Cl89": -0.71, "Sn97": 1.46, "O112": -1.24, "O118": -1.27}, "gap_eV": {"r²SCAN+rVV10": 3.02, "HSE06-D3(BJ)": 4.19}, "dipole_e_Å": 0.94}, {"state": "intermediate 1", "is": "a minimum", "energy_eV": -1.38, "lengths_Å": {"O118–La22": 2.29, "Sn97–Cl89": 2.85, "Sn97–O112": 2.14, "Sn97–O118": 3.96, "Cl89–La22": 2.98}, "stiff_vibrations_per_cm": [1370, 1524], "bonded_neighbours_Å": {"La22": "O118 2.29, 8 Cl at 2.93 to 3.15", "Cl89": "Sn97 2.85, La20 2.88, La22 2.98", "Sn97": "O112 2.14, O104 2.17, O98 2.17, Cl89 2.85", "O112": "C113 1.29, Sn97 2.14", "O118": "C116 1.27, La22 2.29"}, "bader_charges_e": {"La22": 2.19, "Cl89": -0.71, "Sn97": 1.45, "O112": -1.27, "O118": -1.25}, "gap_eV": {"r²SCAN+rVV10": 3.14, "HSE06-D3(BJ)": 4.03}, "dipole_e_Å": 1.18}, {"state": "intermediate 2", "is": "a minimum", "energy_eV": -1.35, "lengths_Å": {"O118–La22": 2.36, "Sn97–Cl89": 2.75, "Sn97–O112": 2.24, "Sn97–O118": 4.14, "Cl89–La22": 2.98}, "other_bonds_since_the_reactants": "La22–O112 formed"}, {"state": "saddle 2", "is": "a saddle", "energy_eV": -1.08, "lengths_Å": {"O118–La22": 2.32, "Sn97–Cl89": 2.6, "Sn97–O112": 3.17, "Sn97–O118": 4.57, "Cl89–La22": 3.11}, "angles_deg": {"Sn97–O118–La22": 80, "Cl89–La22–O118": 97, "O112–Sn97–Cl89": 59, "O118–Sn97–Cl89": 63, "La22–Cl89–Sn97": 113}, "imaginary_wavenumber_per_cm": 40, "stiff_vibrations_per_cm": [1367, 1532], "bonded_neighbours_Å": {"La22": "O118 2.32, O112 2.44, 8 Cl at 2.97 to 3.34", "Cl89": "Sn97 2.60, La20 2.91, La22 3.11", "Sn97": "O98 2.12, O104 2.12, Cl89 2.60", "O112": "C113 1.28, La22 2.44", "O118": "C116 1.27, La22 2.32"}, "bader_charges_e": {"La22": 2.21, "Cl89": -0.67, "Sn97": 1.4, "O112": -1.26, "O118": -1.24}, "gap_eV": {"r²SCAN+rVV10": 3.08, "HSE06-D3(BJ)": 3.87}, "dipole_e_Å": 1.57}, {"state": "the path's end", "is": "a minimum", "energy_eV": -1.55, "lengths_Å": {"O118–La22": 2.32, "Sn97–Cl89": 2.55, "Sn97–O112": 5.44, "Sn97–O118": 6.32, "Cl89–La22": 4.5}, "stiff_vibrations_per_cm": [1383, 1558], "bonded_neighbours_Å": {"La22": "O112 2.30, O118 2.32, Cl85 2.96, Cl57 3.00, Cl65 3.07, Cl77 3.07, Cl56 3.08, Cl75 3.09, Cl76 3.14", "Cl89": "Sn97 2.55, La20 2.86", "Sn97": "O98 2.11, O104 2.14, Cl89 2.55", "O112": "C113 1.28, La22 2.30", "O118": "C116 1.27, La22 2.32"}, "bader_charges_e": {"La22": 2.19, "Cl89": -0.67, "Sn97": 1.39, "O112": -1.25, "O118": -1.24}, "gap_eV": {"r²SCAN+rVV10": 3.18, "HSE06-D3(BJ)": 3.98}, "dipole_e_Å": 1.27, "other_bonds_since_the_reactants": "La22–O112 formed"}, {"state": "the surface after the step", "is": "a minimum", "lengths_Å": {"O118–La22": 2.3}, "stiff_vibrations_per_cm": [1349, 1531], "bonded_neighbours_Å": {"La22": "O118 2.30, O112 2.68, Cl77 2.93, Cl65 2.98, Cl85 3.01, Cl76 3.03, Cl75 3.03, Cl57 3.05, Cl56 3.08", "O112": "C113 1.30, La20 2.56, La22 2.68", "O118": "C116 1.27, La22 2.30"}, "bader_charges_e": {"La22": 2.19, "O112": -1.28, "O118": -1.24}, "gap_eV": {"r²SCAN+rVV10": 3.56, "HSE06-D3(BJ)": 4.46}, "band_edges_from_the_vacuum_eV": {"r²SCAN+rVV10": {"highest_filled": -6.65, "lowest_empty": -3.09}, "HSE06-D3(BJ)": {"highest_filled": -7.1, "lowest_empty": -2.64}}, "dipole_e_Å": 0.73, "other_bonds_since_the_reactants": "La20–O112 and La22–O112 formed"}, {"state": "the leaving gas", "is": "a molecule of SnC₅H₇O₂Cl", "lengths_Å": {"Sn97–Cl89": 2.41}, "bonded_neighbours_Å": {"Cl89": "Sn97 2.41", "Sn97": "O98 2.13, O104 2.13, Cl89 2.41"}, "bader_charges_e": {"Cl89": -0.66, "Sn97": 1.33}, "homo_lumo_gap_eV": {"r²SCAN+rVV10": 3.69, "HSE06-D3(BJ)": 4.46}}]}, "structures": {"about": "Positions in Å of the reacting groups and the atoms that hold them, with the vacuum along +z. The minima and saddles are r²SCAN+rVV10's. The slab is periodic in its plane, so two bonded atoms may be printed a cell apart.", "the path's start": "La20 11.18 5.50 16.20; La22 11.24 1.08 16.53; Cl89 10.02 3.40 17.75; Sn97 10.96 2.52 20.51; O98 12.38 4.13 19.77; C99 13.56 4.41 20.15; C100 14.24 5.53 19.43; C101 14.26 3.74 21.17; C102 13.77 2.69 21.93; C103 14.65 2.04 22.96; O104 12.60 2.17 21.85; H105 15.16 5.86 19.91; H106 13.55 6.38 19.33; H107 14.48 5.20 18.41; H108 15.27 4.07 21.37; H109 14.16 2.08 23.94; H110 15.63 2.51 23.03; H111 14.77 0.99 22.71; O112 10.61 0.25 21.02; C113 11.45 -0.67 20.93; C114 11.12 -1.99 21.56; C115 12.71 -0.50 20.28; C116 12.99 0.50 19.39; C117 14.38 0.75 18.94; O118 12.07 1.32 18.90; H119 10.68 -1.84 22.54; H120 11.98 -2.65 21.63; H121 10.37 -2.47 20.93; H122 13.50 -1.21 20.51; H123 15.04 -0.10 19.12; H124 14.76 1.62 19.49; H125 14.41 1.02 17.89", "saddle 1": "La20 11.19 5.51 16.19; La22 11.25 1.07 16.54; Cl89 10.02 3.40 17.78; Sn97 10.87 2.90 20.53; O98 12.44 4.24 19.67; C99 13.65 4.43 20.04; C100 14.40 5.49 19.31; C101 14.30 3.72 21.07; C102 13.72 2.74 21.87; C103 14.56 2.02 22.88; O104 12.50 2.36 21.83; H105 15.36 5.73 19.77; H106 13.79 6.39 19.23; H107 14.59 5.15 18.29; H108 15.34 3.95 21.24; H109 14.11 2.15 23.87; H110 15.59 2.36 22.90; H111 14.53 0.95 22.66; O112 10.37 0.69 20.74; C113 11.15 -0.28 20.92; C114 10.65 -1.41 21.75; C115 12.47 -0.33 20.40; C116 12.94 0.53 19.43; C117 14.40 0.58 19.11; O118 12.16 1.34 18.76; H119 10.33 -1.04 22.73; H120 11.38 -2.20 21.88; H121 9.76 -1.83 21.26; H122 13.15 -1.07 20.80; H123 14.95 -0.24 19.57; H124 14.79 1.53 19.49; H125 14.57 0.58 18.04", "saddle 2": "La20 11.18 5.59 16.06; La22 11.27 1.01 16.89; Cl89 10.00 3.67 17.89; Sn97 10.55 4.16 20.38; O98 12.32 5.00 19.56; C99 13.55 4.71 19.80; C100 14.58 5.52 19.11; C101 13.98 3.71 20.69; C102 13.17 2.94 21.52; C103 13.79 2.05 22.55; O104 11.88 2.97 21.52; H105 15.12 6.13 19.85; H106 14.14 6.17 18.36; H107 15.33 4.87 18.64; H108 15.05 3.58 20.78; H109 13.84 2.61 23.49; H110 14.81 1.76 22.27; H111 13.18 1.17 22.70; O112 10.65 1.21 19.24; C113 11.11 0.45 20.17; C114 10.15 0.09 21.25; C115 12.43 0.00 20.22; C116 13.41 0.41 19.31; C117 14.85 0.09 19.54; O118 13.14 1.06 18.25; H119 9.69 0.99 21.65; H120 10.61 -0.48 22.06; H121 9.35 -0.51 20.80; H122 12.73 -0.60 21.07; H123 15.05 -0.31 20.53; H124 15.46 0.98 19.36; H125 15.17 -0.64 18.79", "the path's end": "La20 11.18 5.63 16.20; La22 11.25 0.93 16.55; Cl89 10.76 4.74 18.89; Sn97 10.74 6.65 20.59; O98 12.75 6.99 20.06; C99 13.75 6.21 20.25; C100 14.98 6.58 19.51; C101 13.75 5.08 21.08; C102 12.71 4.68 21.91; C103 12.93 3.57 22.89; O104 11.55 5.22 21.96; H105 15.16 7.65 19.59; H106 14.83 6.38 18.44; H107 15.86 6.02 19.84; H108 14.68 4.52 21.13; H109 12.89 3.98 23.90; H110 13.89 3.07 22.75; H111 12.12 2.85 22.80; O112 9.99 1.79 18.27; C113 9.99 1.69 19.54; C114 8.70 2.04 20.22; C115 11.11 1.30 20.29; C116 12.35 1.01 19.71; C117 13.54 0.71 20.58; O118 12.56 0.98 18.46; H119 8.34 2.99 19.83; H120 8.80 2.09 21.30; H121 7.96 1.28 19.95; H122 11.01 1.26 21.36; H123 13.29 0.67 21.63; H124 14.30 1.48 20.40; H125 13.98 -0.24 20.26", "the deeper bound state": "La20 11.21 5.40 16.32; La22 11.22 1.11 16.34; Cl56 10.41 -1.10 14.39; Cl57 13.21 -1.18 16.47; Cl65 12.98 1.08 13.92; Cl75 10.43 3.29 14.42; Cl76 13.25 3.29 16.45; Cl77 8.31 1.11 15.96; Cl85 10.21 -1.32 17.88; Cl89 12.33 5.33 18.99; Sn97 11.45 7.14 20.55; O98 12.70 8.66 19.79; C99 13.99 8.74 19.88; C100 14.59 9.92 19.21; C101 14.81 7.82 20.53; C102 14.39 6.79 21.37; C103 15.39 5.87 21.98; O104 13.16 6.57 21.70; H105 15.66 10.00 19.36; H106 14.10 10.83 19.56; H107 14.40 9.86 18.13; H108 15.88 7.95 20.41; H109 15.15 5.70 23.03; H110 16.41 6.22 21.87; H111 15.30 4.90 21.47; O112 10.34 3.25 17.50; C113 9.84 3.18 18.69; C114 8.75 4.16 19.03; C115 10.24 2.28 19.66; C116 11.36 1.42 19.57; C117 11.83 0.68 20.78; O118 12.01 1.23 18.51; H119 9.08 5.18 18.82; H120 8.45 4.09 20.07; H121 7.89 3.98 18.38; H122 9.74 2.33 20.62; H123 11.37 1.04 21.70; H124 12.92 0.75 20.84; H125 11.58 -0.38 20.64"}, "run_times": ["search for a molecule's low forms with the learned potential OrbMol-v2, 2 runs (16 to 29 atoms): 49 to 932 s each on 8 vCPUs (AMD EPYC, Intel Xeon).", "search for the step's paths with the learned potential PET-MAD and D3(BJ) (125 atoms): 9,926 s on 16 vCPUs (AMD EPYC).", "r²SCAN+rVV10 relaxation, with the learned potential PET-MAD choosing the steps, 13 runs (96 to 125 atoms): 42 to 347 s each on 16 vCPUs (AMD EPYC, Intel Xeon, Intel Xeon 6975P-C, Intel Xeon Platinum 8488C).", "r²SCAN+rVV10 single point, with a search for lower electronic states, 19 runs (96 to 125 atoms): 80 to 542 s each on 16 vCPUs (AMD EPYC, AMD EPYC 9755, Intel Xeon).", "r²SCAN+rVV10 relaxation of a molecule in the DFT code, with the learned potential PET-MAD choosing the steps (29 atoms): 115 s on 16 vCPUs (AMD EPYC).", "r²SCAN+rVV10 single point of a molecule in the DFT code, with a search for lower electronic states, 2 runs (29 atoms): 32 to 47 s each on 16 vCPUs (AMD EPYC).", "r²SCAN+rVV10 search for saddles and their ends in the DFT code, with the learned potential PET-MAD choosing the steps (125 atoms): 5,168 s on 16 vCPUs (Intel Xeon).", "r²SCAN+rVV10 relaxation of a molecule in the DFT code, with the learned potential PET-MAD choosing the steps, 2 runs (16 atoms): 47 to 51 s each on 8 vCPUs (AMD EPYC, AMD EPYC 9755).", "r²SCAN+rVV10 single point of a molecule in the DFT code, with a search for lower electronic states, 3 runs (16 atoms): 37 to 83 s each on 8 vCPUs (AMD EPYC, AMD EPYC 9755).", "rev-vdW-DF2 single point of a molecule in the DFT code, with a search for lower electronic states, 2 runs (29 atoms): 26 to 32 s each on 16 vCPUs (AMD EPYC).", "RPBE single point of a molecule in the DFT code, with a search for lower electronic states, 2 runs (29 atoms): 13 to 17 s each on 16 vCPUs (AMD EPYC).", "HSE06-D3(BJ) single point of a molecule in the DFT code, with a search for lower electronic states, 4 runs (16 to 29 atoms): 11 to 13 s each on one H200.", "ωB97M-V single point of a molecule in the DFT code, with a search for lower electronic states, 3 runs (16 to 29 atoms): 20 to 29 s each on one H200.", "rev-vdW-DF2 single point of a molecule in the DFT code, with a search for lower electronic states, 2 runs (16 atoms): 26 to 49 s each on 8 vCPUs (AMD EPYC).", "RPBE single point of a molecule in the DFT code, with a search for lower electronic states, 2 runs (16 atoms): 15 to 24 s each on 8 vCPUs (AMD EPYC).", "rev-vdW-DF2 single point, with a search for lower electronic states, 4 runs (96 to 125 atoms): 66 to 126 s each on 16 vCPUs (AMD EPYC, Intel Xeon).", "RPBE single point, with a search for lower electronic states, 4 runs (96 to 125 atoms): 40 to 129 s each on 16 vCPUs (AMD EPYC, Intel Xeon).", "HSE06-D3(BJ) single point, with a search for lower electronic states, 3 runs (96 to 125 atoms): 16 to 27 s each on one H100.", "ωB97M-V single point, with a search for lower electronic states, 4 runs (96 to 125 atoms): 41 to 71 s each on one H100.", "rev-vdW-DF2 single points on 6 structures in the DFT code, with a search for lower electronic states (125 atoms): 629 s on 16 vCPUs (AMD EPYC).", "RPBE single points on 6 structures in the DFT code, with a search for lower electronic states (125 atoms): 704 s on 16 vCPUs (Intel Xeon).", "HSE06-D3(BJ) single points on 6 structures in the DFT code, with a search for lower electronic states (125 atoms): 136 s on one H100.", "ωB97M-V single points on 6 structures in the DFT code, with a search for lower electronic states (125 atoms): 400 s on one H100.", "r²SCAN+rVV10 force constants by finite differences in the DFT code, 8 runs (29 to 125 atoms): 266 to 1,761 s each on 16 vCPUs (AMD EPYC, AMD EPYC 9755, Intel Xeon).", "r²SCAN+rVV10 force constants by finite differences in the DFT code (16 atoms): 102 s on 8 vCPUs (AMD EPYC).", "search for bound states with the learned potential PET-MAD and D3(BJ) (125 atoms): 595 s on 16 vCPUs (AMD EPYC).", "HSE06-D3(BJ) single point, with a search for lower electronic states (96 atoms): 18 s on one H200.", "search for low forms with the learned potential PET-MAD and D3(BJ) (109 atoms): 1,303 s on 16 vCPUs (AMD EPYC).", "r²SCAN+rVV10 relaxation of a molecule in the DFT code, with the learned potential OrbMol-v2 choosing the steps, 2 runs (16 to 29 atoms): 29 to 823 s each on 16 vCPUs (AMD EPYC).", "ωB97M-V single point of a molecule in the DFT code, with a search for lower electronic states (16 atoms): 20 s on one H100."]}